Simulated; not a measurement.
{"formula": "Hf2SnC", "space_group": "P6_3/mmc", "property": "a first look at the mean thermal expansion and, from orthorhombic up, each axis's", "method": {"name": "quasi-harmonic phonons in a learned potential, starting from the crystal as relaxed in r²SCAN", "program": "the learned potential PET-MAD", "settings": {"potential": "PET-MAD"}, "run_in": "PET-MAD", "by_quantity": ["bulk modulus: PET-MAD, Reuss's bound at 300 K, on a structure that the potential relaxed and DFT didn't", "Grüneisen parameter: PET-MAD, quasi-harmonic to first order, on a structure that the potential relaxed and DFT didn't, at 300 K", "heat capacity: PET-MAD, quasi-harmonic to first order, at constant pressure, on a structure that the potential relaxed and DFT didn't, at 300 K", "linear thermal expansion: PET-MAD, quasi-harmonic to first order, on a structure that the potential relaxed and DFT didn't, at 300 K; a mean over directions", "mean linear thermal expansion: PET-MAD, quasi-harmonic to first order, on a structure that the potential relaxed and DFT didn't; a mean over directions"], "in_general": "The potential, not DFT, relaxes the crystal, whose phonons are calculated with it pulled and pushed. Grüneisen's relation gives the expansion, at the volume of 0 K. A potential's phonons can change erratically with strain. Which axis expands most is often wrong. The potential gives the forces and stresses. Our own scripts relax the crystal and take its compliance and force constants by finite differences, phonopy interpolates those, and the scripts sum over the modes.", "caveats": ["This first-order formula was chosen here over the full quasi-harmonic one because it matched measured expansions better, and this crystal may have been among those compared."]}, "notes": ["Thermal expansion, quasi-harmonic to first order, in the learned potential PET-MAD, which learned r²SCAN. The potential itself relaxed the crystal, to 17.34 Å³ per atom, and every value here is for that structure, which DFT didn't relax. The phonons are on a dense mesh, with the crystal pulled and pushed a little. The axes are those of its cell in P6_3/mmc, with a = 3.33 and c = 14.44 Å. The values along them are very unsure: the length of our pulls alone can part two equivalent directions by 10 × 10⁻⁶/K, as it did when hcp Zr was treated as orthorhombic. It leaves out electrons, spins, defects, melting and other changes of phase, and any anharmonicity beyond the modes' shift with strain."], "values": {"mean_linear_thermal_expansion_at_300_K_by_a_learned_potential_in_10⁻⁶/K": 8.3, "mean_linear_thermal_expansion_from_300_to_1000_K_by_a_learned_potential_in_10⁻⁶/K": 9.0, "mean_Grüneisen_parameter_at_300_K_by_a_learned_potential": 1.43, "thermal_pressure_coefficient_at_300_K_by_a_learned_potential_in_MPa/K": 2.96, "Reuss_bulk_modulus_at_300_K_by_a_learned_potential_in_GPa": "116.8 (and 120.5 at 0 K without vibrations)", "heat_capacity_at_constant_pressure_at_300_K_by_a_learned_potential_in_J/(K·mol_of_atoms)": 22.0, "thermal_expansion_along_a_at_300_K_by_a_learned_potential_in_10⁻⁶/K": 10.2, "thermal_expansion_along_b_at_300_K_by_a_learned_potential_in_10⁻⁶/K": 10.2, "thermal_expansion_along_c_at_300_K_by_a_learned_potential_in_10⁻⁶/K": 4.4}, "structure": {"cell": {"a": 3.329, "c": 14.432}, "sites": [["Hf", "4f", "1/3", "2/3", 0.585], ["Sn", "2c", "1/3", "2/3", 0.25], ["C", "2a", 0, 0, 0]], "relaxed_in": "r²SCAN", "starting_structure": "a calculated one from the Materials Project"}, "notes_on_the_results": {"notes": ["At 300 K the mean linear coefficient is 8.3 × 10⁻⁶/K: 10.2 across c and 4.4 along c. The mean coefficient is 5.7 at 100 K, 7.5 at 200 K, 8.7 at 400 K, 8.9 at 500 K, 9.1 at 700 K, 9.3 at 1000 K and 9.3 at 1300 K, and averages 9.0 from 300 to 1000 K. The modes and the stiffness are kept as at 0 K, so a real crystal's coefficient usually rises further when hot.", "At 300 K the coefficient is the mean Grüneisen parameter, 1.43, times the heat capacity, 2.07 J/(K cm³), over three times the bulk modulus, 118.8 GPa by Reuss's bound, all at the volume that zero-point motion gives at 0 K. The first two multiply to the thermal pressure coefficient, by which the pressure rises at fixed volume: 2.96 MPa/K.", "The lowest third of the modes, at 91 cm⁻¹ on average and with 51% of their kinetic energy on Sn, have a Grüneisen parameter of 1.60, and add 3.5 × 10⁻⁶/K to the mean coefficient. For the middle third (143 cm⁻¹, 81% on Hf) those are 1.35 and 2.9, and for the highest (458 cm⁻¹, 74% on C) 1.29 and 1.9.", "If the cell were held, the thermal pressure would grow by 3.18 across c and 2.48 along c, in MPa/K. The compliances that turn that into strain, at the volume of 0 K, are S₁₁ + S₁₂ = 4.41, S₁₃ = −1.54 and S₃₃ = 5.75 per TPa.", "Zero-point motion changes the static crystal's volume by +0.43%, and warming to 300 K by a further +0.53%. That takes the bulk modulus from the static crystal's 120.5 GPa to 116.8. The heat capacity at 300 K is 21.7 J/(K·mol of atoms) at constant volume, and 22.0 at constant pressure."], "on_the_method": {"caveats": ["The phonons are on a dense mesh, with the crystal pulled and pushed a little. The axes are those of its cell in P6_3/mmc, with a = 3.33 and c = 14.44 Å. The values along them are very unsure: the length of our pulls alone can part two equivalent directions by 10 × 10⁻⁶/K, as it did when hcp Zr was treated as orthorhombic. It leaves out electrons, spins, defects, melting and other changes of phase, and any anharmonicity beyond the modes' shift with strain."]}}, "run_times": {"this_calculation": ["The learned potential PET-MAD, relaxation (8 atoms): 14 s on 4 vCPUs (AMD EPYC).", "The learned potential PET-MAD, relaxation, and quasi-harmonic phonons in supercells (8-atom unit cell): 2.8 min on 4 vCPUs (AMD EPYC).", "Together these used 12 vCPU-minutes."]}}